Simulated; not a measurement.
{"formula": "Tl3Ac2PuSe6", "space_group": "C2/m", "property": "effective masses", "method": {"name": "r²SCAN+rVV10 without spin–orbit coupling or phonons, as the bare bands' conductivity masses, averaged over each edge's carriers at 300 K", "program": "The DFT code and BoltzTraP2 26.3.1"}, "notes": ["A carrier's mass is the harmonic mean over directions.", "The distance to the next band is the least at one k-point, among the states within 0.1 eV of the edge.", "A density-of-states mass is that of one band with both spins which would hold as many carriers.", "The moments are held in their order, which a real crystal may have lost at 300 K. Another order, even of nearly the same energy, can halve or double a heavy mass.", "In reality an actinide's 5f bands are much changed by spin–orbit coupling and by correlation, which are left out, so the figures for any edge that is made of them are only a rough guide.", "Coordinates of k are in the reciprocal axes of the conventional cell.", "The remaining notes are on the crystal's structure and ground state.", "A partly filled 5f shell has several states in r²SCAN, and a calculation can end in one that is up to 0.1 eV per atom above the lowest, with another gap and another ranking of the magnetic orders.", "r²SCAN puts the filled 5f levels of plutonium too high and the empty ones too low, so the real gap may be much wider than r²SCAN's. The ground state leaves out spin–orbit coupling, which may narrow or close its gap.", "r²SCAN+rVV10 can choose the wrong magnetic order, or give one to a crystal that really has none."], "caution": "Some of these results are doubtful; see the notes after them.", "structure": {"cell": {"a": 7.694, "b": 13.37, "c": 8.009, "beta": 108.77}, "sites": [["Tl", "2a", 0, 0, 0], ["Tl", "4g", 0, 0.3327, 0], ["Ac", "4h", 0, 0.1665, 0.5], ["Pu", "2d", 0, 0.5, 0.5], ["Se", "4i", 0.2549, 0, 0.72], ["Se", "8j", 0.2309, 0.3406, 0.7157]], "relaxed_in": "r²SCAN+rVV10", "starting_structure": "a calculated one from the Alexandria database"}, "values": {"electron_mass_mₑ": 13, "electron_masses_by_direction_mₑ": {"at 13° from a": 7.9, "along b": 18, "at 13° from the normal to the ab plane": 24}, "electron_density_of_states_mass_mₑ": 7.3, "effective_density_of_conduction_states_at_300_K_per_cm3": 4.9e+20, "conduction_bottom_at": "near k = (0.39, 0, −0.53)", "distance_to_the_next_conduction_band_of_its_spin_eV": 0.04, "distance_to_the_conduction_bottom_of_the_other_spin_eV": 0.94, "hole_mass_mₑ": 13, "hole_masses_by_direction_mₑ": {"at 3° from [10−1]": 6.2, "along [101]": 20, "along b": 49}, "hole_density_of_states_mass_mₑ": 7.4, "effective_density_of_valence_states_at_300_K_per_cm3": 5e+20, "valence_top_at": "zone-boundary point k = (0.5, 0.5, 0)", "distance_to_the_next_valence_band_of_its_spin_eV": 0.0, "distance_to_the_valence_top_of_the_other_spin_eV": 0.19}, "ground_state": {"method": "r²SCAN+rVV10", "program": "dft", "energy_above_hull_meV_per_atom": 26, "magnetic_order": "ferromagnetic", "kind_of_order_is_decided_in_this_method": false}, "notes_on_the_results": {"notes": ["HSE06 puts the conduction bottom near k = (0.01, 0.84, −0.5), so the electrons' masses may differ from these.", "HSE06 puts the valence top at zone-boundary point k = (0, 0, 0.5), so the holes' masses may differ from these.", "The gap of these bands, 0.97 eV, is well under HSE06's, 2.20, so their edges may be other states than the real ones, or have other shapes.", "The remaining notes are on the crystal's structure and ground state.", "The ground state's moments on plutonium are the spins alone, without the orbital moments that spin–orbit coupling brings. The real moments on plutonium, and their order, may be quite different, or they may vanish.", "The magnetic order is undecided, since the states that were compared may fill their orbitals differently."], "on_the_method": {"known_error": "We have no test on magnets or on bands as narrow as its electrons' and holes', whose masses depend strongly on the functional, and whose real carriers often hop as small polarons."}}, "run_times": {"this_property": ["r²SCAN+rVV10 single point with band energies, 6 runs (12 atoms, 108 k-points, spin-polarised): from 2.0 min (bands at 1 k-point) to 5.8 min (bands at 284 k-points) on 16 vCPUs (Intel Xeon), summing to 20 min.", "BoltzTraP2, band interpolation and Boltzmann transport (12 atoms, 7 bands, 412 irreducible k-points): 5 s on 4 vCPUs (Intel Xeon).", "Together these used 5.2 vCPU-hours."]}}